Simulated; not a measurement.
{"formula": "Mg2In2Te5", "space_group": "P-3m1", "property": "Bader charges", "method": {"name": "r²SCAN+rVV10, with Bader's analysis of the density", "program": "our DFT code", "known_error": "In our tests on over 100 crystals, our DFT code's and VASP's mean charges of an element differed by 0.01 e in the median, and by about 0.3 e at most, in perchlorates, where our DFT code's match a calculation with all the electrons."}, "notes": ["Sites are numbered by element in the order of the structure's list, and are given only where an element's atoms differ by 0.05 e or more.", "A Bader charge is not an oxidation state: in a salt it's usually smaller, and in an alloy it also counts how the atoms share the space.", "Our own script averages the atoms' charges, and gives any maximum of the density on a bond between two like atoms of a non-metal or metalloid to those atoms.", "The values leave out spin–orbit coupling.", "The remaining notes are on the crystal's structure and ground state.", "Without spin–orbit coupling, a narrow gap in r²SCAN+rVV10 of a compound of Sb, Te, Hg or Tl can be too wide as well as too narrow.", "With spin–orbit coupling a gap in r²SCAN+rVV10 is usually too narrow, so it needn't be nearer the real one than the gap without."], "caution": "The crystal's structure or ground state is in some doubt; see the notes after the results.", "values": {"mean_charges_e": {"Mg": 1.64, "In": 0.81, "Te": -0.98}, "charges_of_unlike_sites_e": {"Te1": -1.57, "Te2": -0.57, "Te3": -1.1}, "mean_basin_volumes_Å3": {"Mg": 6.8, "In": 24.5, "Te": 45.6}}, "structure": {"cell": {"a": 4.343, "c": 17.788}, "sites": [["Mg", "2d", "1/3", "2/3", 0.0967], ["In", "2d", "1/3", "2/3", 0.6706], ["Te", "1a", 0, 0, 0], ["Te", "2d", "1/3", "2/3", 0.4049], ["Te", "2d", "1/3", "2/3", 0.8228]], "relaxed_in": "r²SCAN+rVV10", "starting_structure": "a calculated one, made by putting other elements into a structure from the Materials Project or the Crystallography Open Database and relaxing it with the learned potential PET-OMat"}, "ground_state": {"method": "r²SCAN+rVV10", "program": "our DFT code", "energy_above_hull_meV_per_atom": 20, "magnetic_order": "none"}, "notes_on_the_results": {"notes": ["The remaining notes are on the crystal's structure and ground state.", "The crystal's relaxation moved far from the starting structure."]}, "run_times": {"this_property": ["Our DFT code, r²SCAN+rVV10 single point with Bader charges (9 atoms, 225 k-points): 26 s on 4 vCPUs (AMD EPYC)."]}}